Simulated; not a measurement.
{"film": "amorphous In–Ga–Zn oxide (In:Ga:Zn = 2:2:1)", "defect": "one added H", "method": "Plane-wave PAW DFT in VASP 6.6.1, with the potentials In_d, Ga_d_GW, Zn, O and H, at 450 eV, in a periodic amorphous cell of about 72 metal atoms, made self-consistent at the one k-point (¼, ¼, ¼). Each run begins with a rough one in PBEsol, which in a charged cell gives a BRMIX warning, as it starts from neutral atoms. Every run is a single point at a structure that r²SCAN relaxed in our DFT code, in a cell that a learned potential had quenched. A defect's structure is a minimum from a search about one site. It needn't be the lowest there, nor its charge the stable one. The cell has one defect for about 100 O, and a uniform background cancels any charge. Its O are matched to the perfect film's by the least movement, which also names any vacant site, and a distance from the defect is from the nearest of that site and its H. r²SCAN and LAK are meta-GGAs, and HSE06 is a screened hybrid. A quadrupole coupling, as NMR sees it, is C_Q = eQV_zz/h, where V_zz is the largest principal value in size of the electric field gradient at the nucleus, with the atoms at rest and no spin. η is that tensor's asymmetry, from 0 to 1, and near 1 the sign of C_Q means little. Q is 2.85783 for ²H, −25.58 for ¹⁷O, 772 for ¹¹⁵In, 107 for ⁷¹Ga and 122 for ⁶⁷Zn, in mb (Pyykkö, Mol. Phys. 116, 1328, 2018), the last good to 8%. The cores are frozen, so their polarisation is left out. The atoms described are any H, any hydroxyl's O, the nearest metal to any H on metal and, where electrons are trapped, the nearby metal or pair of metals whose spheres gain most s electrons in r²SCAN. Beside an H, those must also match the metals that hold the electrons in our DFT code. If that leaves no O or no metal, the most changed one is added, which is that within 4 Å whose 1s level the defect moves most, up or down. In, Ga and Zn count as bonded to O within 2.65, 2.35 and 2.5 Å, and to H within 2.45, 2.2 and 2.25, and H to O within 1.3.", "film's_making": "The film is modelled by 8 cubic, periodic and stoichiometric cells of 168 atoms, with no surface and no hydrogen of their own. A learned potential cooled each from a melt, at 10 K/ps from 1,900 to 700 K, at no pressure. r²SCAN relaxed the cells to zero pressure, though a cube keeps a shear stress of about 1 GPa, and aged them: it put a vacancy (neutral, and +2) or a proton at each O, or a hydride beside each metal atom, relaxed, undid that and relaxed again, and kept any form that was over 0.04 eV lower with no O–O or metal–metal bond. A wider search can still find lower ones. A sputtered or ALD film isn't made so, and its structure may differ.", "known_errors": "Against PySCF's r²SCAN with all electrons in 11 small molecules, the gradients at In, Ga and Zn were on average 10 to 12% too small with the usual potentials, and 2 to 4% with semicore ones, which free the next s and p shells. With either they were about 4% too small at O, and 3% too large at H. In four cells of amorphous InGaZnO₄, semicore potentials raised In's by 10%, Ga's by 9% and Zn's by 4%. No value here is corrected for that. In five defects' cells with the usual potentials, a cutoff of 600 eV or four k-points moved an element's in r²SCAN by under 1% on average. No larger cell was tried, and no second code has repeated a film.", "lab_check": "Against seven measured couplings of Zn, Ga and O in crystalline oxides and hydroxides, r²SCAN's median miss was 20%, which misses our bar of 15%, LAK's 20% and HSE06's 18%. r²SCAN's were 20 to 26% too small at three Ga, 43% at the one Zn, and up to 17% too large at three O. With semicore potentials, which we tried afterwards, its median miss was 18%. We found none at In or H, or in a film.", "series": "Quadrupole couplings: added H atoms in amorphous In–Ga–Zn oxide (In:Ga:Zn = 2:2:1)", "cell": {"name": "cell 8, site 84", "atoms_with_no_defect": "In28 Ga28 Zn14 O98", "side_Å": 12.98, "film's_density_g/cm³": 5.88}, "charge": "+1", "hydrogen_is": "a hydroxyl", "atoms_within_4_Å_of_the_defect_or_described_below,_by_their_numbers_in_this_cell,_xyz_in_Å": "H 168: 0.00 0.00 0.00; O 89: 0.22 0.92 -0.23; O 133: -1.00 -1.51 0.91; Zn 67: -0.18 1.72 1.65; O 84: -1.81 -0.52 -1.53; Zn 60: -1.33 1.49 -1.65; In 13: -0.69 -2.39 -0.97; In 26: 2.11 1.12 -1.24; In 16: -2.70 -0.26 0.54; O 79: 0.80 0.38 2.68; O 135: 2.91 -0.03 0.41; Ga 42: 2.10 -0.69 1.99; O 91: -2.09 1.56 1.57; O 106: 0.50 -1.85 -2.53; O 147: 0.65 1.18 -3.14; O 154: 1.64 -2.47 1.99; O 149: -3.32 1.48 -0.77; O 70: -1.21 3.47 -0.82; O 127: 1.64 3.27 -1.02; Ga 38: 0.18 -0.51 -3.76; In 4: -0.45 -3.16 2.14; O 96: 0.43 3.51 1.77", "nuclei": [{"nucleus": "²H of atom 168", "is": "a hydroxyl's H", "neighbours_(and_how_many_O_each_metal_has)": "nearest O at 0.977 and 2.03 Å; its O has Zn at 2.09 Å (4 O), In at 2.16 Å (6 O), Zn at 2.18 Å (6 O)", "C_Q_MHz": {"r²SCAN": 0.261, "LAK": 0.261, "HSE06": 0.263}, "η": {"r²SCAN": 0.04, "LAK": 0.03, "HSE06": 0.04}}, {"nucleus": "¹⁷O of atom 89", "is": "a hydroxyl's O", "neighbours_(and_how_many_O_each_metal_has)": "Zn at 2.09 Å (4 O), In at 2.16 Å (6 O), Zn at 2.18 Å (6 O); H at 0.977 Å", "from_the_defect_Å": 0.98, "in_the_perfect_film": "Zn at 1.94 Å (4 O), Zn at 1.97 Å (5 O), In at 2.04 Å (6 O)", "moved_from_there_Å": 0.15, "in_the_perfect_film_in_r²SCAN": {"C_Q_MHz": 4.72, "η": 0.58}, "C_Q_MHz": {"r²SCAN": -5.54, "LAK": -5.85, "HSE06": -5.55}, "η": {"r²SCAN": 0.56, "LAK": 0.5, "HSE06": 0.57}}, {"nucleus": "⁶⁷Zn of atom 67", "is": "the most changed metal within 4 Å", "neighbours": "O at 1.89, 1.92, 1.95 and 2.09 Å; nearest metal Ga at 2.91 Å", "from_the_defect_Å": 2.39, "in_the_perfect_film": "O at 1.93, 1.94, 1.96 and 1.96 Å; nearest metal Ga at 2.86 Å", "moved_from_there_Å": 0.26, "in_the_perfect_film_in_r²SCAN": {"C_Q_MHz": -7.6, "η": 0.57}, "C_Q_MHz": {"r²SCAN": 25.9, "LAK": 26.3, "HSE06": 26.3}, "η": {"r²SCAN": 0.3, "LAK": 0.29, "HSE06": 0.32}}], "other_atoms_within_4_Å": {"columns": "the atom (and its neighbours), its distance from the defect in Å, C_Q in MHz in the perfect film in r²SCAN, the same here in r²SCAN, LAK and HSE06, and η here in r²SCAN", "rows": ["O 133 (In3) 2.03 5.04 3.14 2.81 3.40 0.57", "O 84 (In3Zn) 2.42 2.38 2.50 2.40 2.58 0.37", "Zn 60 (6 O, was 5 O) 2.59 20.4 -14.3 -14.8 -14.7 0.49", "In 13 (5 O) 2.67 215 -193 -190 -203 0.75", "In 26 (6 O) 2.70 -291 -151 -149 -159 0.52", "In 16 (6 O) 2.76 -138 97 98 -102 0.99", "O 79 (Ga2Zn) 2.82 5.58 5.75 5.35 5.95 0.44", "O 135 (InGa2) 2.94 4.86 5.20 4.73 5.47 0.06", "Ga 42 (4 O) 2.97 14.2 13.7 13.8 14.2 0.14", "O 91 (In2Zn2) 3.04 2.81 2.27 2.17 2.38 0.21", "O 106 (In2Ga) 3.17 4.78 4.45 4.10 4.68 0.81", "O 147 (InGa2Zn, was In2Ga2) 3.42 4.19 4.37 4.20 4.52 0.18", "O 154 (InGa2) 3.57 5.48 5.43 4.95 5.71 0.29", "O 149 (InGaZn2) 3.71 -3.41 -3.14 -2.96 -3.26 0.70", "O 70 (InGaZn2) 3.77 3.01 2.52 2.37 2.65 0.83", "O 127 (InGa2) 3.80 4.78 5.17 4.71 5.44 0.17", "Ga 38 (4 O) 3.80 10.1 10.0 10.0 -10.4 0.99", "In 4 (6 O, was 5 O) 3.84 -339 -270 -268 -286 0.79", "O 96 (Ga2Zn) 3.95 6.19 6.39 5.98 6.57 0.44"]}, "run_times": ["r²SCAN ground state, with core levels and field gradients, in VASP, 2 runs (168 to 169 atoms): 729 to 912 s each on 16 vCPUs (AMD EPYC, Intel Xeon).", "LAK ground state, with core levels and field gradients, in VASP (169 atoms): 891 s on 16 vCPUs (AMD EPYC).", "HSE06 ground state, with core levels and field gradients, in VASP (169 atoms): 4,612 s on 16 vCPUs (AMD EPYC)."]}